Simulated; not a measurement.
{"formula": "La2Cu2SnSi", "space_group": "P-6m2", "property": "band gap", "method": {"name": "HSE06, without phonons or spin–orbit coupling", "program": "dft", "known_error": "In our tests HSE06 closed several narrow gaps, of up to 0.3 eV, and an optical one of 0.75 eV. A zero can also be false where the real crystal has a lower symmetry."}, "values": {"band_gap_eV": 0.0, "band_gap_with_spin_orbit_eV": null}, "structure": {"cell": {"a": 4.394, "c": 8.41}, "sites": [["La", "2g", 0, 0, 0.2377], ["Cu", "1c", "1/3", "2/3", 0], ["Cu", "1f", "2/3", "1/3", 0.5], ["Sn", "1d", "1/3", "2/3", 0.5], ["Si", "1e", "2/3", "1/3", 0]], "relaxed_in": "r²SCAN", "starting_structure": "a calculated one from the Open Quantum Materials Database"}, "ground_state": {"method": "r²SCAN", "program": "dft", "energy_above_hull_meV_per_atom": 30, "band_gap_eV": 0.0, "band_gap_with_spin_orbit_eV": 0.0, "magnetic_order": "none"}, "notes_on_the_results": {"notes": ["HSE06 with spin–orbit coupling wasn't run, since so plain a metal would have no gap with it either."]}, "run_times": {"this_property": ["HSE06 single point with band energies (6 atoms, 144 k-points, bands at 2 k-points): 28 s on 16 vCPUs (AMD EPYC)."]}}